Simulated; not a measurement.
{"formula": "TiPdAg2", "space_group": "P4mm", "property": "Bader charges", "method": {"name": "r²SCAN, with Bader's analysis of the density", "program": "our DFT code", "known_error": "In our tests on over 100 crystals, our DFT code's and VASP's mean charges of an element differed by 0.01 e in the median, and by about 0.3 e at most, in perchlorates, where our DFT code's match a calculation with all the electrons."}, "notes": ["Sites are numbered by element in the order of the structure's list, and are given only where an element's atoms differ by 0.05 e or more.", "A Bader charge is not an oxidation state: in a salt it's usually smaller, and in an alloy it also counts how the atoms share the space.", "Our own script averages the atoms' charges, and gives any maximum of the density on a bond between two like atoms of a non-metal or metalloid to those atoms.", "Electrons between the atoms, as in an electride, count as an atom's unless the density has a maximum there.", "The remaining notes are on the crystal's structure and ground state.", "r²SCAN can give a metal moments that are too large, or that the real one lacks, and can choose the wrong order."], "caution": "The crystal's structure or ground state is in some doubt; see the notes after the results.", "values": {"mean_charges_e": {"Ti": 1.27, "Pd": -0.78, "Ag": -0.24}, "charges_of_unlike_sites_e": {"Ag1": 0.0, "Ag2": -0.49}, "mean_basin_volumes_Å3": {"Ti": 11.2, "Pd": 18.6, "Ag": 18.1}}, "structure": {"cell": {"a": 2.886, "c": 7.928}, "sites": [["Ti", "1a", 0, 0, 0], ["Pd", "1b", 0.5, 0.5, 0.2201], ["Ag", "1a", 0, 0, 0.4762], ["Ag", "1b", 0.5, 0.5, 0.7374]], "relaxed_in": "r²SCAN", "starting_structure": "a calculated one from the Alexandria database"}, "ground_state": {"method": "r²SCAN", "program": "our DFT code", "energy_above_hull_meV_per_atom": 95, "magnetic_order": "antiferromagnetic", "kind_of_order_is_decided_in_this_method": false}, "notes_on_the_results": {"notes": ["The remaining notes are on the crystal's structure and ground state.", "The magnetic order is undecided, since the lowest states are too close to rank with confidence."]}, "run_times": {"this_property": ["Our DFT code, r²SCAN single point with Bader charges (8 atoms, 1,536 k-points, spin-polarised): 31 s on 16 vCPUs (AMD EPYC)."]}}